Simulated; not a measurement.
{"formula": "Ca5VO6", "space_group": "C2/m", "property": "magnetocrystalline anisotropy and orbital moments", "method": {"name": "r²SCAN with spin–orbit coupling, in the projected form, by second variation", "program": "dft", "known_error": "On insulators with first-row d³ or high-spin d⁵ ions in our tests, it missed the measured anisotropy by up to 0.35 meV per magnetic atom. On eight of those in the DFT code, second variation missed by up to 0.13 meV, which was half of that crystal's measured value, and gave the wrong sign for one with a tiny anisotropy. r²SCAN has no unique form for spins that can tilt. On 60 random magnets with small cells, in the DFT code but with older PAW data and coarser k-meshes, the spin–orbit part in its multicollinear form, which we trust less, differed from the projected form's by a median of 21%, and had the other sign for 6. In the projected form, second variation came within 10% of self-consistent runs for 56 of the 58 of those that had both."}, "notes": ["Spin–orbit coupling is added to the collinear state by second variation. In r²SCAN the spin moments within atomic spheres are V ±2.27 μB. This calculation leaves out the U, so its moments and gap differ from the ground state's. Without spin–orbit coupling, and on a rough k-mesh, the gap is about 2.0 eV.", "The anisotropy is for 0 K, and includes the dipolar energy. We haven't tested the orbital moments against measurements.", "The remaining notes are on the crystal's structure and ground state.", "In our tests on oxides, the gap in r²SCAN with a U missed measured ones by 0.5 eV on average, and was about as often too wide as too narrow.", "r²SCAN+U can choose the wrong magnetic order, or give one to a crystal that really has none."], "caution": "Some of these results are doubtful; see the notes after them.", "structure": {"cell": {"a": 5.77, "b": 9.994, "c": 5.762, "beta": 109.48}, "sites": [["Ca", "2a", 0, 0, 0], ["Ca", "4g", 0, 0.3354, 0], ["Ca", "4h", 0, 0.167, 0.5], ["V", "2d", 0, 0.5, 0.5], ["O", "4i", 0.2591, 0, 0.7425], ["O", "8j", 0.2426, 0.339, 0.7448]], "relaxed_in": "r²SCAN+U (U = 1 eV on V)", "starting_structure": "a calculated one from the Alexandria database"}, "values": {"anisotropy_constant_MJ_per_m3": 0.007, "anisotropy_energy_meV_per_magnetic_atom": 0.0068, "easy_axis": "[1 0 0.07]", "hard_axis": "[0.27 0 1]", "direction_is_clear_of_the_known_error": false, "orbital_moments_μB": {"spins along [1 0 0.07]": {"V": -0.025}, "spins along b": {"V": -0.025}}}, "ground_state": {"method": "r²SCAN+U", "program": "dft", "energy_above_hull_meV_per_atom": 28, "magnetic_order": "antiferromagnetic"}, "notes_on_the_results": {"notes": ["In the calculated order, spins are opposed in 3/4 of the V–V pairs at 5.77 Å and in all at 6.66 Å. The real crystal's pattern can be another.", "The easiest direction comes out as [1 0 0.07]. Spins along b cost 0.0068 meV per magnetic atom more, and along [0.27 0 1], the hardest, 0.0088. The barrier between the first two is K = 0.0070 MJ/m³. K is less than semilocal functionals usually miss by in an insulator, so which direction is easier isn't settled.", "In meV per magnetic atom, the energy along b less that along [1 0 0.07] is made of −0.0010 from spin–orbit coupling in second variation and +0.0079 from the dipolar fields between the atoms (without a sample's shape). Half the change in each element's spin–orbit energy is Ca +0.0000, V −0.0010, O +0.0000. That splits what two elements cause together equally between them, and would add up to the first part if second order were exact.", "Orbital moments are means over a site's atoms, projected on orthogonalised (Löwdin) atomic orbitals, in second variation, and positive where parallel to the atom's spin.", "The dipolar part is summed over the spin density of the run without spin–orbit coupling. It leaves out each atom's field on itself, taking an atom to be all the points that lie nearest to it. With touching spheres as the atoms, it would be +0.0077 meV per magnetic atom, in place of +0.0079.", "In its projected form, r²SCAN sees the spin density only along the direction that is being tested, so a tilt of the spins away from that direction has no exchange field.", "The finest k-mesh has 288 points, with a smearing of 0.05 eV. The directions are compared by their free energies at that smearing. The PAW data and the cutoff, of 594 eV, are the defaults of the DFT code.", "The remaining notes are on the crystal's structure and ground state.", "The lowest calculated mixture of competing phases rests on the fitted energy of V, with which that metal's compounds are usually off by 0.1 eV for each of its atoms, and seldom by over 0.3. Alloys and other metal-rich compounds of V are left out in r²SCAN+U, and one of them might lower the mixture."]}, "run_times": {"this_property": ["r²SCAN single point (24 atoms, 36 k-points, spin-polarised): 45 s on 4 vCPUs (Intel Xeon).", "NumPy and SciPy, dipolar sum over the spin density: 29 s on 4 vCPUs (Intel Xeon).", "r²SCAN single point with force-theorem magnetic anisotropy, continued from the converged state (24 atoms, 36 k-points, 288-point k-mesh for the non-self-consistent bands, spin-polarised): 13 min on 4 vCPUs (Intel Xeon).", "Together these used 57 vCPU-minutes."]}}